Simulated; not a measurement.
{"formula": "K3OBr", "space_group": "Pm-3m", "property": "band gap", "method": {"name": "HSE06, without phonons or spin–orbit coupling, but for the values that name the coupling", "program": "dft", "known_error": "In our tests on 150 semiconductors to which it gave 1 to 4 eV, HSE06 missed the measured gap by 0.3 eV on average, and was up to about 1 eV too narrow in ionic ones."}, "values": {"band_gap_eV": 2.2, "gap_type": "direct", "valence_top_at": "Γ", "conduction_bottom_at": "Γ", "least_direct_gap_eV": 2.2, "band_gap_with_spin_orbit_eV": 2.19}, "structure": {"cell": {"a": 5.149}, "sites": [["K", "3c", 0, 0.5, 0.5], ["O", "1b", 0.5, 0.5, 0.5], ["Br", "1a", 0, 0, 0]], "relaxed_in": "r²SCAN+rVV10", "starting_structure": "a calculated one from the Materials Project"}, "ground_state": {"method": "r²SCAN+rVV10", "program": "dft", "energy_above_hull_meV_per_atom": 3, "band_gap_eV": 1.32, "magnetic_order": "none"}, "notes_on_the_results": {"notes": ["The gap with spin–orbit coupling is HSE06's, less the 0.01 eV that the coupling takes from the gap in r²SCAN on this structure."]}, "run_times": {"this_property": ["HSE06 single point with band energies (5 atoms, 108 k-points, bands at 1 k-point): 10 s on 16 vCPUs (AMD EPYC).", "r²SCAN single point, 2 runs (5 atoms): 4 s (5×5×5 k-mesh) and 6 s (7×7×7 k-mesh) on 4 vCPUs (AMD EPYC).", "r²SCAN single point with band energies, 2 runs (5 atoms, 5×5×5 k-mesh): 5 s (bands at 2 k-points) and 7 s (bands at 36 k-points) on 4 vCPUs (AMD EPYC).", "r²SCAN+SOC single point with band energies (5 atoms, 5×5×5 k-mesh, with a search for the band edges over many further k-points): 4 s on 16 vCPUs (AMD EPYC).", "Together these used 5.2 vCPU-minutes.", "Of these, the runs added for a study of the band edges with spin–orbit coupling (methods run: r²SCAN, r²SCAN+SOC) used 2.5 vCPU-minutes.", "A calculation may also rest on runs that weren't added for it."]}}